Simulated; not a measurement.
{"formula": "AgIrAsO6", "space_group": "P-31c", "property": "dielectric response", "method": {"name": "PBEsol+U (U = 2.5 eV on Ir) perturbation theory, at 0 K", "program": "dft", "known_error": "In our tests of PBEsol on magnetic insulators, nearly all with a U, the electronic permittivity was typically 17% above the measured one (17 crystals, whose mean errors ran from 5 to 40%), and the static one typically 15% off, mostly too high, and at worst by about 43% (19, many measured at room temperature), but no tested crystal had a moment on a 4d or 5d metal."}, "notes": ["HSE06, or a U, can also open a gap in a crystal that is really a metal, and an insulator's response then doesn't apply to it.", "The remaining notes are on the crystal's structure and ground state.", "Without a U, r²SCAN can turn an insulating oxide or halide with moments into a metal.", "The magnetic orders were compared without spin–orbit coupling, which is strong on Ir, and can change which is lowest.", "r²SCAN can give a metal moments that are too large, or that the real one lacks, and can choose the wrong order."], "caution": "Some of these results are doubtful; see the notes after them.", "values": {"static_permittivity": null, "electronic_permittivity": null, "ionic_permittivity": null, "refractive_index": null, "principal_refractive_indices": null, "birefringence": null, "reflectance_below_the_gap": null, "electronic_polarisability_Å3_per_formula_unit": null, "static_permittivity_tensor": null, "electronic_permittivity_tensor": null, "born_charges_e": null, "infrared_active_frequencies_cm-1": null, "permittivity_that_each_adds": null, "other_optical_frequencies_cm-1": null, "highest_polar_longitudinal_frequency_cm-1": null}, "structure": {"cell": {"a": 5.037, "c": 9.64}, "sites": [["Ag", "2b", 0, 0, 0], ["Ir", "2c", "1/3", "2/3", 0.25], ["As", "2d", "2/3", "1/3", 0.25], ["O", "12i", 0.0126, 0.3812, 0.6422]], "relaxed_in": "r²SCAN", "starting_structure": "a calculated one from the Alexandria database"}, "ground_state": {"method": "r²SCAN", "program": "dft", "energy_above_hull_meV_per_atom": 47, "magnetic_order": "antiferromagnetic"}, "notes_on_the_results": {"notes": ["No permittivity is given. In r²SCAN the gap is under 0.3 eV, so the crystal was relaxed again in PBEsol+U, with a U of 2.5 eV on Ir. These results are for that crystal, and the structure that is given is the one from which it began. The new cell is 3.2% smaller. In PBEsol+U the crystal has no gap, so it screens a steady field completely.", "The crystal has no gap in r²SCAN, and a separate run found one of 0.05 eV in HSE06. That gap is without spin–orbit coupling, which could narrow or close it.", "The remaining notes are on the crystal's structure and ground state.", "In its magnetic order, a distortion strains the crystal by up to 1.1% and shifts atoms by up to 0.03 Å, which is averaged out in the structure that is given."]}, "run_times": {"this_property": ["PBEsol+U single point, 6 runs (36 atoms, 24 k-points, spin-polarised): 34 to 56 s each on 4 vCPUs (Intel Xeon), summing to 4.3 min.", "PBEsol+U single point (36 atoms, 224 k-points, spin-polarised): 38 s on 16 vCPUs (Intel Xeon).", "PBEsol+U search for the lowest filling of the orbitals (36 atoms, 6 k-points, spin-polarised, light settings): 7.7 min on 4 vCPUs (Intel Xeon).", "PBEsol+U relaxation, 2 runs (36 atoms, 90 k-points, spin-polarised, 9 steps): 53 to 94 s each on 16 vCPUs (Intel Xeon).", "PBEsol+U single point with band energies (36 atoms, 224 k-points, bands at 182 k-points, spin-polarised): 68 s on 16 vCPUs (AMD EPYC).", "Together these used 1.9 vCPU-hours."]}}